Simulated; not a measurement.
{"material": "amorphous B₅₀Si₅₀ oxide", "family": "silicate glasses and oxynitrides", "design": {"base": "Si", "second": "B", "second_percent": 50, "third": null, "third_percent": 0, "fourth": null, "fourth_percent": 0, "nitrogen": 0}, "nominal_atomic_percent": {"B": 18.18, "O": 63.64, "Si": 18.18}, "method": "One cell of this glass, which learned potentials quenched from the melt and DFT then relaxed. One cell's values scatter about the glass's. Springs kept the hot anions from pairing. So fast a quench leaves more disorder than a real glass has, and the composition may really crystallise or unmix. VASP then calculated the cells in r²SCAN+rVV10 at one k-point, without spin. A cell counts as relaxed if no force is over 0.15 eV/Å. A learned potential proposes how the ions follow a strain or a field, and directions in which it slides are pinned. That can leave one cell's modulus a fifth too high. The moduli are Voigt's averages, an upper bound. Neighbours are counted within 1.32 times the cation's usual distance to its three nearest anions, and their means are over the cations. The mean bond length averages each kind of bond's median. The formation energy is from the elements' crystals and molecules, whose runs had their own cutoff and k-meshes, with no correction. The electrons' responses are plain r²SCAN's. The spectrum is of independent electrons on a finer mesh, with the empty bands raised by HSE06's shift. Tauc's line is fitted where α is 30,000 to 200,000 per cm, and no gap is given where it ends well below the cells' lowest transitions. The index is at 633 nm, from ε∞ in a finite field, with that spectrum's dispersion.", "check_against_measurements": {"summary": "Against measurements on dense films and bulk glasses of oxides and oxynitrides, this method's mean error, and its root-mean-square error in a change, were: density 1% low and 5% (45 cases); Young's modulus 18% low and 21% (29 cases); index 1% high and 3% (34 cases); dielectric constant κ 3% low and 37% (76 cases); Tauc gap 13% low and 23% (31 cases, and 1 with no value). Over amorphous materials of all sorts, they were 1% high and 2% for 50 bond lengths, and 1% high and 13% for 53 coordination numbers. No formation energy or thermal conductivity was compared.", "properties": {"density": {"bar": "met", "least_change_taken_as_resolved": "12%"}, "Young's modulus": {"bar": "missed, with an error in a change of 21% (23% among films), against a bar of 11% and 64% for predicting no change", "least_change_taken_as_resolved": "26%"}, "refractive index": {"bar": "missed, with an error in a change of 4.1% among films, against a bar of 3.5% and 19% for predicting no change", "least_change_taken_as_resolved": "7%"}, "dielectric constant κ": {"bar": "missed, with an error in a change of 37% (45% among films), against a bar of 15% and 90% for predicting no change", "least_change_taken_as_resolved": "57%"}, "Tauc gap": {"bar": "missed, with an error in a change of 23%, against a bar of 9% and 39% for predicting no change", "least_change_taken_as_resolved": "26%"}, "mean bond length": {"bar": "missed, with an error in a change of 2.7% among films, against a bar of 2% and 22% for predicting no change", "least_change_taken_as_resolved": "4%"}, "mean coordination number": {"bar": "missed, with an error in a change of 13% (15% among films), against a bar of 10% and 69% for predicting no change", "least_change_taken_as_resolved": "17%"}}}, "atoms_in_the_cell": {"B": 18, "O": 63, "Si": 18}, "density_g_per_cm3": 2.008, "youngs_modulus_gpa": 38.95, "mean_coordination": 3.5, "mean_bond_length_angstrom": 1.513, "formation_energy_ev_per_atom": -2.75, "static_dielectric_constant": 3.486, "refractive_index": 1.453, "tauc_gap_ev": 8.284, "bulk_modulus_gpa": 26.223, "shear_modulus_gpa": 15.55, "electronic_dielectric_constant": 2.091, "hse06_gap_between_levels_at_gamma_ev": 7.534, "failures": [], "structure_from_the_learned_potential": {"cubic_cell_side_angstrom": 11.238, "positions_angstrom": {"B": [[4.014, 1.175, 10.523], [8.501, 3.477, 11.108], [1.672, 8.547, 1.61], [6.984, 2.45, 3.258], [1.835, 0.594, 7.058], [11.137, 3.874, 7.85], [2.907, 3.193, 9.34], [9.058, 4.046, 3.442], [8.351, 0.409, 0.513], [8.662, 5.701, 10.11], [7.465, 8.694, 4.79], [7.791, 5.423, 7.789], [7.91, 9.209, 7.314], [5.18, 7.829, 5.327], [10.394, 8.003, 1.644], [8.263, 8.807, 2.423], [1.245, 2.523, 2.735], [1.575, 2.364, 5.191]], "O": [[0.346, 1.113, 10.561], [8.261, 8.059, 7.989], [9.674, 2.786, 11.138], [3.262, 8.7, 9.575], [0.179, 2.758, 8.548], [4.134, 6.394, 8.651], [2.688, 5.437, 1.055], [4.497, 2.175, 6.579], [3.481, 11.17, 10.471], [5.458, 10.961, 5.584], [10.374, 3.826, 6.711], [10.059, 6.713, 1.935], [1.266, 1.469, 6.179], [2.877, 3.682, 8.068], [3.612, 2.059, 9.567], [2.445, 3.401, 5.453], [8.374, 8.802, 3.784], [7.297, 0.761, 1.309], [8.844, 7.028, 10.365], [7.267, 2.886, 11.014], [8.534, 4.848, 11.132], [0.905, 2.19, 4.014], [3.948, 0.974, 4.278], [1.929, 6.515, 10.123], [9.571, 4.865, 4.405], [2.108, 8.028, 2.81], [7.809, 10.395, 7.996], [6.228, 8.191, 4.523], [0.775, 5.208, 2.881], [2.228, 3.816, 10.337], [8.251, 5.448, 6.508], [3.916, 7.874, 4.818], [9.837, 0.674, 8.609], [5.321, 10.373, 2.826], [9.426, 8.941, 1.721], [9.608, 9.506, 9.727], [5.038, 9.4, 0.309], [2.389, 3.262, 2.507], [4.972, 1.545, 0.198], [3.315, 5.758, 3.482], [9.651, 4.149, 2.212], [6.471, 5.482, 8.093], [0.431, 5.054, 8.297], [6.637, 1.294, 3.897], [2.492, 9.281, 0.812], [5.423, 7.356, 6.576], [0.416, 2.135, 1.711], [0.2, 5.049, 0.337], [10.767, 7.512, 8.619], [1.206, 0.321, 8.226], [0.392, 8.378, 1.204], [6.224, 2.881, 2.185], [8.699, 5.241, 8.804], [4.469, 4.869, 6.447], [7.805, 9.207, 5.983], [9.631, 0.48, 1.005], [1.859, 7.223, 7.645], [3.03, 11.232, 6.762], [7.1, 8.778, 1.73], [4.678, 7.793, 2.3], [10.816, 6.37, 6.238], [8.011, 0.141, 10.459], [8.051, 3.168, 3.723]], "Si": [[3.563, 9.614, 10.894], [3.589, 3.526, 6.627], [2.338, 4.887, 2.537], [9.369, 8.015, 9.192], [10.66, 1.65, 0.539], [1.729, 5.19, 11.009], [0.073, 1.215, 8.968], [3.505, 7.377, 3.329], [2.81, 7.256, 8.989], [9.759, 5.144, 5.965], [5.411, 0.235, 3.987], [10.781, 5.281, 1.823], [6.37, 2.018, 0.813], [8.818, 10.816, 9.191], [5.525, 9.087, 1.824], [5.101, 6.015, 7.418], [0.373, 6.553, 7.656], [4.192, 0.723, 5.911]]}}, "structure_relaxed_by_dft": {"cubic_cell_side_angstrom": 11.221, "positions_angstrom": {"B": [[3.984, 1.178, 10.474], [8.51, 3.469, 11.079], [1.674, 8.528, 1.58], [6.912, 2.467, 3.23], [1.787, 0.534, 7.045], [11.151, 3.838, 7.866], [2.868, 3.21, 9.322], [9.048, 3.997, 3.422], [8.321, 0.418, 0.584], [8.704, 5.705, 10.098], [7.456, 8.762, 4.797], [7.821, 5.403, 7.774], [7.888, 9.203, 7.34], [5.187, 7.831, 5.31], [10.379, 7.982, 1.637], [8.263, 8.864, 2.429], [1.262, 2.526, 2.736], [1.557, 2.377, 5.193]], "O": [[0.319, 1.047, 10.558], [8.283, 8.048, 7.986], [9.693, 2.788, 11.098], [3.297, 8.683, 9.518], [0.232, 2.725, 8.567], [4.164, 6.364, 8.628], [2.686, 5.445, 1.062], [4.402, 2.126, 6.582], [3.467, 11.147, 10.443], [5.408, 10.931, 5.56], [10.387, 3.771, 6.726], [10.027, 6.701, 1.962], [1.297, 1.466, 6.178], [2.864, 3.728, 8.059], [3.525, 2.044, 9.53], [2.403, 3.439, 5.457], [8.362, 8.923, 3.791], [7.243, 0.782, 1.346], [8.921, 7.029, 10.358], [7.282, 2.863, 10.992], [8.528, 4.841, 11.103], [0.895, 2.195, 4.01], [3.844, 0.938, 4.282], [1.955, 6.521, 10.1], [9.596, 4.773, 4.401], [2.115, 8.044, 2.797], [7.743, 10.365, 8.06], [6.229, 8.233, 4.515], [0.781, 5.188, 2.879], [2.21, 3.827, 10.334], [8.276, 5.406, 6.49], [3.917, 7.895, 4.809], [9.753, 0.722, 8.625], [5.252, 10.374, 2.797], [9.429, 8.94, 1.722], [9.648, 9.516, 9.689], [5.038, 9.379, 0.284], [2.418, 3.261, 2.526], [4.955, 1.575, 0.141], [3.324, 5.765, 3.484], [9.643, 4.124, 2.192], [6.5, 5.464, 8.079], [0.436, 5.034, 8.311], [6.521, 1.331, 3.881], [2.488, 9.252, 0.767], [5.444, 7.311, 6.538], [0.457, 2.149, 1.69], [0.196, 5.088, 0.334], [10.801, 7.518, 8.564], [1.113, 0.251, 8.187], [0.398, 8.321, 1.178], [6.158, 2.915, 2.154], [8.736, 5.257, 8.787], [4.508, 4.822, 6.431], [7.776, 9.229, 6.011], [9.592, 0.537, 1.089], [1.901, 7.172, 7.602], [2.977, 11.126, 6.762], [7.098, 8.822, 1.736], [4.686, 7.782, 2.291], [10.842, 6.302, 6.209], [8.002, 0.092, 10.521], [8.015, 3.144, 3.674]], "Si": [[3.565, 9.593, 10.845], [3.563, 3.522, 6.62], [2.351, 4.883, 2.544], [9.414, 8.015, 9.167], [10.652, 1.651, 0.553], [1.728, 5.209, 10.995], [0.041, 1.185, 8.968], [3.504, 7.385, 3.323], [2.841, 7.232, 8.952], [9.779, 5.077, 5.952], [5.326, 0.244, 3.968], [10.763, 5.274, 1.827], [6.336, 2.036, 0.796], [8.783, 10.805, 9.219], [5.515, 9.089, 1.809], [5.13, 5.979, 7.396], [0.407, 6.518, 7.628], [4.118, 0.669, 5.912]]}}, "run_times": ["melt and quench on the learned potential PET-MAD-S 1.6, 6 runs (99 atoms): 2,762 to 7,239 s each on 4 vCPUs (AMD EPYC, Intel Xeon).", "r²SCAN+rVV10 relaxation in VASP, 6 runs (99 atoms): 215 to 716 s each on 16 vCPUs (AMD EPYC, Intel Xeon).", "r²SCAN response to a field in VASP, 4 runs (99 atoms): 740 to 1,401 s each on 16 vCPUs (AMD EPYC, Intel Xeon).", "r²SCAN response to a field in VASP (again, by damped steps, as the Born charges had missed their sum rule), 3 runs (99 atoms): 1,922 to 1,981 s each on 16 vCPUs (AMD EPYC).", "r²SCAN+rVV10 force constants in VASP, 4 runs (99 atoms): 458 to 884 s each on 16 vCPUs (AMD EPYC, Intel Xeon).", "r²SCAN+rVV10 elastic constants in VASP, 6 runs (99 atoms): 448 to 1,184 s each on 16 vCPUs (AMD EPYC, Intel Xeon).", "HSE06 levels in VASP, 4 runs (99 atoms): 83 to 124 s each on 16 vCPUs (AMD EPYC, Intel Xeon).", "r²SCAN optical spectrum in VASP, 4 runs (99 atoms): 341 to 618 s each on 16 vCPUs (AMD EPYC, Intel Xeon)."]}